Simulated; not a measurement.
{"formula": "FrEuPS4", "space_group": "P2_1/m", "property": "relaxed structure and formation energy", "method": {"name": "r²SCAN+rVV10", "program": "dft", "known_error": "On compounds with a large volume per atom in our tests, it missed measured formation enthalpies by 0.06 eV per atom and volumes by 1.7% on average."}, "notes": ["DFT took every step of the relaxation. No distortion of lower symmetry was looked for, except any that an order of spins or orbitals brings, so the crystal may be unstable against one.", "The values with spin–orbit coupling rest on a further run, with no atom moved and the spins started along c. All the others leave it out.", "The hull is built from a list of measured and predicted phases of these elements, in the same method. Most of those were relaxed by a learned potential and then loosely by DFT, which in a few left the potential's cell as it was.", "A label such as S1 counts that element's sites, in the structure's order.", "Nearly all the compounds of Fr from which the hull is built are copies of like elements' compounds, so a missing competing phase is likelier than usual.", "r²SCAN can make the volume of a compound of divalent Eu 5% too small.", "Francium has no stable isotope, so this crystal is radioactive.", "Its two gaps alone don't show whether spin–orbit coupling has inverted the bands.", "With spin–orbit coupling a gap in r²SCAN+rVV10 is usually too narrow, unless the bands are inverted, so it needn't be nearer the real one than the gap without.", "r²SCAN+rVV10 can choose the wrong magnetic order, or give one to a crystal that really has none."], "caution": "Some of these results are doubtful; see the notes after them.", "structure": {"cell": {"a": 6.239, "b": 6.776, "c": 9.799, "beta": 111.51}, "sites": [["Fr", "2e", 0.1792, 0.25, 0.4159], ["Eu", "2e", 0.2854, 0.25, 0.969], ["P", "2e", 0.6721, 0.25, 0.8127], ["S", "2e", 0.8574, 0.25, 0.0348], ["S", "2e", 0.8788, 0.25, 0.6944], ["S", "4f", 0.4657, 0.0045, 0.7709]], "relaxed_in": "r²SCAN+rVV10", "before_relaxation": {"source": "a guess, made by putting other elements into another crystal's structure, with its cell estimated from like compounds, by learned potentials and a fit to DFT's volumes", "space_group": "P2_1/m", "cell": {"a": 6.628, "b": 6.843, "c": 9.591, "beta": 107.85}, "sites": [["Fr", "2e", 0.229, 0.25, 0.4321], ["Eu", "2e", 0.2707, 0.25, 0.9607], ["P", "2e", 0.6977, 0.25, 0.8248], ["S", "2e", 0.8689, 0.25, 0.044], ["S", "2e", 0.8923, 0.25, 0.6946], ["S", "4f", 0.4997, 0.0093, 0.7849]]}}, "values": {"formation_energy_eV_per_atom": -1.374, "energy_above_hull_meV_per_atom": 0, "band_gap_eV": 0.39, "gap_is_direct": true, "least_direct_gap_eV": 0.39, "density_g_per_cm3": 4.6, "volume_Å3_per_atom": 27.53, "magnetic_order": "ferromagnetic", "kind_of_order_is_decided_in_this_method": false, "net_moment_μB_per_formula_unit": 7.0, "formation_energy_with_spin_orbit_eV_per_atom": -1.373, "band_gap_with_spin_orbit_eV": 0.19, "dimensions_of_bonding": 3, "is_polar": false, "nearest_neighbours_Å": {"P–S": 2.03, "Eu–S": 2.94, "Fr–S": 3.53}, "neighbours": {"Fr": "11 S at 3.53 to 4.21 Å", "Eu": "9 S at 2.94 to 3.50 Å and 1 P at 3.30 Å [1 more P at 3.56 Å]", "P": "4 S (1 at 2.03, 2 at 2.05 and 1 at 2.06 Å) and 1 Eu at 3.30 Å", "S1": "1 P at 2.06 Å, 4 Eu (1 at 2.97, 1 at 3.39 and 2 at 3.50 Å) and 1 Fr at 3.53 Å", "S2": "1 P at 2.03 Å, 1 Eu at 2.94 Å and 4 Fr (2 at 3.53, 1 at 3.84 and 1 at 4.21 Å)", "S3": "1 P at 2.05 Å, 2 Eu at 3.00 and 3.07 Å and 3 Fr (1 at 3.67, 1 at 3.77 and 1 at 4.14 Å)"}, "shortest_distances_of_other_pairs_Å": {"Fr–P": 3.98}, "lowest_mixture_of_other_formulas": [{"formula": "EuPS3", "space_group": "P2_1/c", "share_of_atoms": 0.446, "formation_energy_eV_per_atom": -1.31, "structure_is_from": "the Materials Project"}, {"formula": "Fr3PS4", "space_group": "Pnma", "share_of_atoms": 0.286, "formation_energy_eV_per_atom": -1.189, "structure_is_by_analogy": true}, {"formula": "Fr2PS5", "space_group": "P-1", "share_of_atoms": 0.143, "formation_energy_eV_per_atom": -0.879, "structure_is_by_analogy": true}, {"formula": "Eu3S4", "space_group": "I-43d", "share_of_atoms": 0.125, "formation_energy_eV_per_atom": -2.247, "structure_is_from": "the Materials Project"}], "energy_above_that_mixture_meV_per_atom": -43}, "notes_on_the_results": {"notes": ["Through its 9 S, Eu shares faces with 2 Eu and 1 P, edges with 2 Eu and 3 P, and corners with 4 Eu. Through its 4 S, P shares a face with 1 Eu, and edges with 3 Eu. That count leaves out Fr.", "The formation energy is relative to bcc Fr (a calculated form, as the solid has never been made), distorted bcc Eu (antiferromagnetic in r²SCAN+rVV10), black P (measured enthalpies usually start from red P or else from white P, which lies higher) and orthorhombic S₈.", "Another structure of this formula, one built by analogy with a form of CsBaPS₄, in space group Pnma, lies 26 meV per atom above the crystal.", "The magnetic order is undecided, since the lowest states are too close to rank with confidence.", "The band gap is direct, at the zone-boundary point k = (0.5, 0, 0). Both edges of the gap belong to the majority spin. The valence bands are as high at Γ, to within 0.01 eV. r²SCAN puts europium's filled 4f states too high, so the real gap may be much wider than r²SCAN's. Here k is in the reciprocal axes of the conventional cell."]}, "run_times": {"relaxation_and_ground_state": ["r²SCAN+rVV10 single point (14 atoms, 24 k-points, spin-polarised): 2.2 min on 4 vCPUs (Intel Xeon).", "r²SCAN+rVV10 single point, 23 runs (spin-polarised): from 21 s (14 atoms, 40 k-points, light settings) to 2.2 min (28 atoms, 50 k-points, light settings) on 16 vCPUs (Intel Xeon), summing to 19 min.", "r²SCAN+rVV10 relaxation, 4 runs (spin-polarised): from 98 s (14 atoms, 60 k-points, 2 steps) to 7.5 min (28 atoms, 30 k-points, 10 steps) on 16 vCPUs (Intel Xeon), summing to 16 min.", "r²SCAN+rVV10 single point with band energies, 3 runs (14 atoms, spin-polarised): from 47 s (36 k-points, bands at 17 k-points) to 90 s (96 k-points, bands at 134 k-points) on 16 vCPUs (Intel Xeon), summing to 3.5 min.", "r²SCAN+rVV10+SOC single point with band energies, 2 runs (14 atoms, 36 k-points): 8.5 min (bands at 17 k-points) and 18 min (with a search for the band edges over many further k-points) on 16 vCPUs (Intel Xeon).", "Together these used 18 vCPU-hours."]}}